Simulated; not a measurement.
{"formula": "LiCaNiF6", "space_group": "P-31c", "property": "altermagnetism and spin splitting", "method": {"name": "r²SCAN+U (U = 2.4 eV on Ni)", "program": "dft", "known_error": "Its classing of a given order agreed with a second analysis for all 137 antiferromagnets in our tests, so it is as sure as the calculated order and structure."}, "notes": ["These values belong to the calculated collinear order, which may well not be the real one, and another order would have others.", "The remaining notes are on the crystal's structure and ground state.", "In our tests on five chlorides and bromides, the gap in r²SCAN with a U was up to 1.5 eV too narrow. We have tested no fluoride, whose gap may be several eV too narrow.", "r²SCAN+U can choose the wrong magnetic order, or give one to a crystal that really has none."], "caution": "The crystal's structure or ground state is in some doubt; see the notes after the results.", "values": {"is_altermagnet": false, "largest_spin_moment_within_a_sphere_μB": 2.24}, "structure": {"cell": {"a": 5.077, "c": 9.73}, "sites": [["Li", "2c", "1/3", "2/3", 0.25], ["Ca", "2b", 0, 0, 0], ["Ni", "2d", "2/3", "1/3", 0.25], ["F", "12i", 0.0159, 0.3648, 0.6408]], "relaxed_in": "r²SCAN+U (U = 2.4 eV on Ni)", "starting_structure": "a calculated one from the Materials Project"}, "ground_state": {"method": "r²SCAN+U", "program": "dft", "energy_above_hull_meV_per_atom": 23, "magnetic_order": "antiferromagnetic", "kind_of_order_is_decided_in_this_method": false}, "notes_on_the_results": {"notes": ["In the calculated order, spins are parallel out to 5.08 Å, and opposed in all of the Ni–Ni pairs at 5.68 Å and in all at 7.62 Å. The real crystal's pattern can be another.", "It isn't an altermagnet, since an inversion takes one spin's atoms to the other's, which makes the two spins' bands the same at every k-point. None of the orders that were searched is one.", "The remaining notes are on the crystal's structure and ground state.", "Another structure of this formula, one from the Materials Project in space group Cc, which starts out like the crystal and relaxes to a lower minimum that is 2% smaller in volume, lies 10 meV per atom below the crystal.", "The magnetic order is undecided, since the lowest states are too close to rank with confidence.", "The gap depends on the order: in r²SCAN+U and on the same k-points, another state, with a net moment of 3.0 μB per formula unit, has a gap that is 0.05 eV narrower."]}}